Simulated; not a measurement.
{"property": "hyperfine couplings of a paramagnetic defect, as ESR and ENDOR would see them", "host": "crystalline InGaZnO₄, with Ga and Zn ordered in rows", "formula": "InGaZnO4", "defect": "Tc on a site of Ga", "symbol": "Tc_Ga", "charge": 2, "spin_S": "1", "method": "Every coupling is calculated by DFT, and not measured, in the plane-wave PAW program VASP 6.6.1 (a patched build), with the tensors as in Szász, Hornos, Marsman and Gali (Phys. Rev. B 88, 075202). Each is under its method's name: the screened hybrid HSE06; DD-PBE0, an unscreened hybrid with a share of 1/ε∞ = 0.247 of exact exchange (with ε∞ from r²SCAN in our DFT code); the meta-GGA r²SCAN; or the GGA PBEsol. With less exact exchange a trapped carrier tends to spread further. The cell has 168 sites, on r²SCAN's lattice from our DFT code, with the Γ point alone, a cutoff of 405 eV and the PAW files Ga_d_GW, In_d, O, Tc_sv_GW and Zn_GW. The starting structure and the spin came from an earlier search over sites, shapes and spins, in r²SCAN and HSE06 in our DFT code. HSE06 relaxed it at that spin, aiming at forces under 0.05 eV/Å. Each method was then made self-consistent at that one structure and spin, from HSE06's orbitals. The contact term includes VASP's perturbative term for the core's polarisation at O and Tc, which VASP finds with a GGA's potential in every method. It leaves out the frozen core's polarisation at Ga, In and Zn. No zero-field splitting is given, since this method can't give one for spins on heavier atoms or on separate anions. The calculation is scalar-relativistic, with no spin–orbit coupling, and so has no g shift and no orbital term. It has no vibrations either. Nuclear spins, moments and abundances are from EasySpin's table, after Stone (IAEA INDC(NDS)-0658 and 0650). For Zn the quadrupole moment is from Stone's later table (INDC(NDS)-0833).", "lab_check": "For transition-metal guests' own nuclei, the method missed its check against 28 measured couplings: HSE06's median error in a coupling's size was 39%, with 8 within 30%. DD-PBE0's was 39%, r²SCAN's 51% and PBEsol's 48%. Even the 16 d³ and d⁵ ions of V to Fe, which have little orbital moment, were all too small in size in HSE06, by 30 to 57%. The 5 d⁷ and d⁸ ions of Co, Ni and Cu, whose orbital term is left out, were all too large, by 15 to 216%. For nuclei other than transition-metal guests' own, the method passed its check against 73 measured couplings of 45 centres: HSE06's median error in a coupling's size was 7%, with 65 within 30%. DD-PBE0's was 7%, r²SCAN's 10% and PBEsol's 19%. HSE06's median error in 16 measured quadrupole couplings' sizes was 8%, and 58 of 71 centres had the point group of their source's model. Signs weren't checked, and many of the measured values were read from abstracts or from others' tables. Another 8 measured centres have no finished calculation.", "known_error": "In tests in HSE06 on a few centres, the largest coupling of the atom with the most spin changed by up to 7% in a cell twice as large (5 centres, in SiC, AlN, Si₃N₄ and HfO₂), by up to 3% with a higher cutoff and finer grids (9 centres), and by under 1% when relaxed further (10). In the first two of those tests, weaker couplings changed by up to 11% and 6%. All of those were at the Γ point. For five more centres in smaller cells of InGaZnO₄, In₂O₃ and ZnO, three of them at a mean-value point, the higher cutoff and finer grids changed none by over 4%. In narrower gaps the spin reaches further, and the errors are larger: for Se⁺ in Si, in PBEsol, 512 sites on a mesh changed the nearest Si's coupling by about 20%, and a weaker one by over a factor of two. Each PAW file was tested on a few small radicals or free ions, against all-electron X2C in PySCF in the same functional, with the coupling's operator by our own code. Each isotope below has VASP's error in a for the worst test with s-like spin, and for the worst with pure p or d spin, whose a comes from polarisation alone, where there was such a test. Those errors are percentages of the all-electron HSE06 value, and a positive one lies on the side away from zero. With p or d spin, much of r²SCAN's and PBEsol's difference from HSE06 in a is this error in the core's treatment, so b and the atoms' spins compare the functionals more fairly. The field gradients weren't tested in that way. Quadrupole couplings of B, Zn, Ga, Ge and In may be somewhat off. Searching 47 defects again, with three times the random moves, found a state that was over 0.1 eV lower at 5 of their 154 stable charges (3%), all in oxides.", "definitions": "Couplings are for H = S·A·I, with the state's whole spin S, and include the sign of the isotope's magnetic moment. The isotropic part a is the contact term. The axial part b is half of the dipolar principal value of largest size, so an axial tensor has a + 2b along its axis and a − b across it. At g = 2, 28.0 MHz splits a line by 1 mT. Vzz is the electric field gradient's principal value of largest size, and η is |Vxx − Vyy|/|Vzz|. In the methods other than HSE06, b and Vzz are from the principal values whose axes lie nearest to HSE06's. An atom's spin is the net spin, in electrons, of all the space that is nearer to it than to any other atom, so a vacancy's is shared among its neighbours. The parts by angular momentum are those within its PAW sphere, which misses much of a diffuse orbital and can take in some of a neighbour's. Places are in Å from the defect's middle. They and the axes are in the Cartesian frame of the primitive cell below. A small v is a vacancy.", "notes": ["Spin lies in the d shell of Tc. Except in high-spin d⁵ and octahedral d³, the missing orbital term can change its couplings by up to a factor of three, or even their sign."], "structure_in_HSE06": {"in_words": "One Tc lies on a 5-fold site of Ga, with 5 O at 1.78 to 2.10 Å.", "atoms_as_element_x_y_z_spin": ["Tc 0.00 0.00 0.00 1.49", "O 1.54 0.90 -0.08 0.11", "O -1.56 0.95 -0.15 0.10", "O 0.04 -1.83 -0.14 0.10", "O -0.03 -0.02 1.94 0.11", "O 0.07 0.04 -2.10 0.02"]}, "spin_on_all_atoms_by_element": {"HSE06": {"Ga": 0.01, "In": 0.01, "O": 0.49, "Tc": 1.49, "Zn": 0.01}, "DD-PBE0": {"Ga": 0.01, "In": 0.01, "O": 0.49, "Tc": 1.49, "Zn": 0.01}, "r²SCAN": {"Ga": 0.01, "In": 0.01, "O": 0.52, "Tc": 1.44, "Zn": 0.01}, "PBEsol": {"Ga": 0.01, "In": 0.02, "O": 0.61, "Tc": 1.34, "Zn": 0.02}}, "isotopes": {"⁹⁹Tc": {"I": "9/2", "γ/2π_MHz/T": 9.629, "Q_barn": -0.129, "natural_abundance_percent": 0.0, "tests_on_radicals": {"with pure d spin": {"all_electron_a_in_HSE06_MHz": -621, "VASP's_error_percent": {"HSE06": 1, "r²SCAN": 2, "PBEsol": 0}}}}, "¹⁷O": {"I": "5/2", "γ/2π_MHz/T": -5.774, "Q_barn": -0.0256, "natural_abundance_percent": 0.038, "tests_on_radicals": {"with s-like spin": {"all_electron_a_in_HSE06_MHz": -275, "VASP's_error_percent": {"HSE06": 3, "r²SCAN": 15, "PBEsol": 6}}, "with pure p spin": {"all_electron_a_in_HSE06_MHz": -58.8, "VASP's_error_percent": {"HSE06": 5, "r²SCAN": 69, "PBEsol": 19}}, "VASP's_error_in_b_in_HSE06_percent": 2}}, "⁶⁹Ga": {"I": "3/2", "γ/2π_MHz/T": 10.248, "Q_barn": 0.171, "natural_abundance_percent": 60.108, "tests_on_radicals": {"with s-like spin": {"all_electron_a_in_HSE06_MHz": 1783, "VASP's_error_percent": {"HSE06": -1, "r²SCAN": -3, "PBEsol": 0}}, "with pure p spin": {"all_electron_a_in_HSE06_MHz": -310, "VASP's_error_percent": {"HSE06": 22, "r²SCAN": 31, "PBEsol": 5}}, "VASP's_error_in_b_in_HSE06_percent": -2}}, "¹¹⁵In": {"I": "9/2", "γ/2π_MHz/T": 9.386, "Q_barn": 0.77, "natural_abundance_percent": 95.71, "tests_on_radicals": {"with s-like spin": {"all_electron_a_in_HSE06_MHz": 3007, "VASP's_error_percent": {"HSE06": -3, "r²SCAN": 0, "PBEsol": 1}}, "with pure p spin": {"all_electron_a_in_HSE06_MHz": -489, "VASP's_error_percent": {"HSE06": -3, "r²SCAN": 2, "PBEsol": -2}}, "VASP's_error_in_b_in_HSE06_percent": 0}}, "⁶⁷Zn": {"I": "5/2", "γ/2π_MHz/T": 2.669, "Q_barn": 0.122, "natural_abundance_percent": 4.1, "tests_on_radicals": {"with s-like spin": {"all_electron_a_in_HSE06_MHz": 577, "VASP's_error_percent": {"HSE06": -2, "r²SCAN": -1, "PBEsol": 0}}, "VASP's_error_in_b_in_HSE06_percent": 3}}}, "about_the_shells": "No symmetry was imposed on the runs. The approximate point group has those of the crystal's operations that keep the nearby atoms within 0.07 Å (0.2 Å in a flexible network, if its bonds match), and the main spins and their couplings within 15%, in HSE06 or on a mesh if one was run. Spins and tensors are averaged over it, since the supercell and its k-point often have less symmetry than the defect. Where they split like nuclei by more than that, the group found is too low. A shell is the nuclei of one element that lie about as far from the defect's middle and whose principal values match within about 5% of the largest, by symmetry or by chance. Its values are their mean, and its place, neighbours and axis are those of one of them. Only the defect's own atoms, those with the most spin and the most strongly coupled are given, and none that lies nearly as close to the defect's image in the next cell. The values are for one frozen structure, whose spin can be gathered on fewer atoms than ESR finds. A real centre that hops or tunnels between like distortions shows their average, and one on another of the host's sites may differ.", "approximate_point_group": "Cs", "shells": [{"nucleus": "⁹⁹Tc", "count": 1, "role": "the defect's own and the one with the most spin in HSE06", "place_Å": "0.00 0.00 0.00", "neighbours": "5 O at 1.78 to 2.10 Å", "spin_on_each_atom": {"HSE06": 1.487, "DD-PBE0": 1.487, "r²SCAN": 1.442, "PBEsol": 1.341}, "spin_in_its_sphere_in_HSE06": {"s": 0.006, "d": 1.437, "f": 0.001}, "isotropic_a_MHz": {"HSE06": -324, "DD-PBE0": -337, "r²SCAN": -312, "PBEsol": -214}, "core's_part_of_a_in_HSE06_MHz": -77.5, "axial_b_MHz": {"HSE06": 65.6, "DD-PBE0": 65.6, "r²SCAN": 59.3, "PBEsol": 60.2}, "principal_values_in_HSE06_MHz": [-393, -387, -193], "axis_of_b_in_HSE06": "0.00 0.00 1.00", "quadrupole_coupling_eQVzz/h_MHz": {"HSE06": 60.4, "DD-PBE0": 60.4, "r²SCAN": 54.8, "PBEsol": 56.0}, "η_in_HSE06": 0.33}, {"nucleus": "¹⁷O", "count": 1, "place_Å": "1.54 0.90 -0.08", "from_the_nearest_atom_with_the_most_spin_Å": 1.78, "neighbours": "1 Tc at 1.78 Å and 2 Zn at 2.09 Å", "spin_on_each_atom": {"HSE06": 0.109, "DD-PBE0": 0.109, "r²SCAN": 0.112, "PBEsol": 0.127}, "spin_in_its_sphere_in_HSE06": {"s": 0.001, "p": 0.07}, "isotropic_a_MHz": {"HSE06": -4.18, "DD-PBE0": -4.13, "r²SCAN": -7.49, "PBEsol": -1.77}, "core's_part_of_a_in_HSE06_MHz": 6.56, "axial_b_MHz": {"HSE06": -11.8, "DD-PBE0": -11.8, "r²SCAN": -11.4, "PBEsol": -11.2}, "principal_values_in_HSE06_MHz": [-27.8, 8.36, 6.92], "axis_of_b_in_HSE06": "0.03 0.02 1.00", "quadrupole_coupling_eQVzz/h_MHz": {"HSE06": 5.75, "DD-PBE0": 5.76, "r²SCAN": 5.68, "PBEsol": 5.23}, "η_in_HSE06": 0.46}, {"nucleus": "⁶⁹Ga", "count": 1, "place_Å": "1.64 0.95 -2.65", "from_the_nearest_atom_with_the_most_spin_Å": 3.26, "neighbours": "4 O at 1.85 to 1.90 Å", "spin_on_each_atom": {"HSE06": 0.006, "DD-PBE0": 0.006, "r²SCAN": 0.007, "PBEsol": 0.009}, "spin_in_its_sphere_in_HSE06": {"s": 0.003, "p": 0.003}, "isotropic_a_MHz": {"HSE06": 22.7, "DD-PBE0": 22.7, "r²SCAN": 32.3, "PBEsol": 44.2}, "axial_b_MHz": {"HSE06": 1.49, "DD-PBE0": 1.49, "r²SCAN": 1.54, "PBEsol": 1.61}, "principal_values_in_HSE06_MHz": [25.7, 21.4, 21.1], "axis_of_b_in_HSE06": "-0.60 -0.35 0.72", "quadrupole_coupling_eQVzz/h_MHz": {"HSE06": 9.54, "DD-PBE0": 9.55, "r²SCAN": 9.19, "PBEsol": 9.5}, "η_in_HSE06": 0.85}, {"nucleus": "¹⁷O", "count": 2, "place_Å": "0.04 -1.83 -0.14", "from_the_nearest_atom_with_the_most_spin_Å": 1.83, "neighbours": "1 Tc at 1.83 Å, 1 Ga at 2.01 Å and 1 Zn at 2.11 Å", "spin_on_each_atom": {"HSE06": 0.099, "DD-PBE0": 0.099, "r²SCAN": 0.105, "PBEsol": 0.12}, "spin_in_its_sphere_in_HSE06": {"s": 0.001, "p": 0.064}, "isotropic_a_MHz": {"HSE06": -4.15, "DD-PBE0": -4.07, "r²SCAN": -7.65, "PBEsol": -2.2}, "core's_part_of_a_in_HSE06_MHz": 5.99, "axial_b_MHz": {"HSE06": -10.0, "DD-PBE0": -10.0, "r²SCAN": -9.9, "PBEsol": -9.96}, "principal_values_in_HSE06_MHz": [-24.2, 7.01, 4.75], "axis_of_b_in_HSE06": "-0.02 -0.08 1.00", "quadrupole_coupling_eQVzz/h_MHz": {"HSE06": 6.12, "DD-PBE0": 6.11, "r²SCAN": 5.99, "PBEsol": 5.58}, "η_in_HSE06": 0.46}, {"nucleus": "¹¹⁵In", "count": 2, "place_Å": "-0.01 -1.94 3.12", "from_the_nearest_atom_with_the_most_spin_Å": 3.67, "neighbours": "6 O at 2.13 to 2.26 Å", "spin_on_each_atom": {"HSE06": 0.004, "DD-PBE0": 0.004, "r²SCAN": 0.005, "PBEsol": 0.006}, "spin_in_its_sphere_in_HSE06": {"s": 0.001, "p": 0.002, "d": 0.001}, "isotropic_a_MHz": {"HSE06": 14.5, "DD-PBE0": 14.4, "r²SCAN": 24.3, "PBEsol": 38.8}, "axial_b_MHz": {"HSE06": 1.86, "DD-PBE0": 1.87, "r²SCAN": 2.0, "PBEsol": 2.32}, "principal_values_in_HSE06_MHz": [18.2, 12.8, 12.5], "axis_of_b_in_HSE06": "-0.03 0.72 -0.70", "quadrupole_coupling_eQVzz/h_MHz": {"HSE06": 157, "DD-PBE0": 157, "r²SCAN": 149, "PBEsol": 150}, "η_in_HSE06": 0.96}, {"nucleus": "¹¹⁵In", "count": 1, "place_Å": "1.69 0.98 3.11", "from_the_nearest_atom_with_the_most_spin_Å": 3.67, "neighbours": "6 O at 2.15 to 2.31 Å", "spin_on_each_atom": {"HSE06": 0.004, "DD-PBE0": 0.004, "r²SCAN": 0.005, "PBEsol": 0.006}, "spin_in_its_sphere_in_HSE06": {"s": 0.001, "p": 0.002, "d": 0.001}, "isotropic_a_MHz": {"HSE06": 11.7, "DD-PBE0": 11.6, "r²SCAN": 20.7, "PBEsol": 28.9}, "axial_b_MHz": {"HSE06": 1.86, "DD-PBE0": 1.87, "r²SCAN": 2.0, "PBEsol": 2.32}, "principal_values_in_HSE06_MHz": [15.4, 9.99, 9.68], "axis_of_b_in_HSE06": "0.60 0.35 0.72", "quadrupole_coupling_eQVzz/h_MHz": {"HSE06": 220, "DD-PBE0": 220, "r²SCAN": 209, "PBEsol": 211}, "η_in_HSE06": 0.49}, {"nucleus": "¹⁷O", "count": 1, "place_Å": "-0.03 -0.02 1.94", "from_the_nearest_atom_with_the_most_spin_Å": 1.94, "neighbours": "1 Tc at 1.94 Å and 3 In at 2.25 to 2.31 Å", "spin_on_each_atom": {"HSE06": 0.106, "DD-PBE0": 0.106, "r²SCAN": 0.112, "PBEsol": 0.117}, "spin_in_its_sphere_in_HSE06": {"s": 0.001, "p": 0.066}, "isotropic_a_MHz": {"HSE06": -2.25, "DD-PBE0": -2.19, "r²SCAN": -6.76, "PBEsol": -0.52}, "core's_part_of_a_in_HSE06_MHz": 5.95, "axial_b_MHz": {"HSE06": 4.56, "DD-PBE0": 4.54, "r²SCAN": 4.13, "PBEsol": 4.29}, "principal_values_in_HSE06_MHz": [-7.66, 6.88, -5.97], "axis_of_b_in_HSE06": "-0.02 -0.01 1.00", "quadrupole_coupling_eQVzz/h_MHz": {"HSE06": -2.6, "DD-PBE0": -2.58, "r²SCAN": -2.32, "PBEsol": -2.05}, "η_in_HSE06": 0.06}, {"nucleus": "⁶⁷Zn", "count": 2, "place_Å": "-0.03 -1.94 -2.66", "from_the_nearest_atom_with_the_most_spin_Å": 3.29, "neighbours": "4 O at 1.93 to 2.05 Å", "spin_on_each_atom": {"HSE06": 0.004, "DD-PBE0": 0.004, "r²SCAN": 0.005, "PBEsol": 0.007}, "spin_in_its_sphere_in_HSE06": {"s": 0.002, "p": 0.001}, "isotropic_a_MHz": {"HSE06": 3.69, "DD-PBE0": 3.72, "r²SCAN": 4.9, "PBEsol": 6.12}, "axial_b_MHz": {"HSE06": 0.24, "DD-PBE0": 0.24, "r²SCAN": 0.25, "PBEsol": 0.26}, "principal_values_in_HSE06_MHz": [4.18, 3.53, 3.37], "axis_of_b_in_HSE06": "-0.01 0.68 0.73", "quadrupole_coupling_eQVzz/h_MHz": {"HSE06": 10.4, "DD-PBE0": 10.4, "r²SCAN": 10.2, "PBEsol": 10.2}, "η_in_HSE06": 0.68}], "agreement_between_methods": {"about": "Each is against HSE06. The overlap is 1 − Σ|s − s′|/Σ(|s| + |s′|) over all atoms, and is 1 where their spins are the same. The counts and the mean are over the shells above that have a principal value of 5 MHz or more in HSE06, and the mean is of the changes' sizes, in the principal value whose axis lies nearest to that of HSE06's largest. DD-PBE0 has nearly HSE06's share of exact exchange in this host, so their agreement is little test.", "DD-PBE0": {"overlap_of_the_atoms'_spins": 1.0, "shells_with_the_same_sign_of_a": "7 of 7", "same_strongest_shell": true, "mean_change_in_the_largest_principal_value_percent": 1}, "r²SCAN": {"overlap_of_the_atoms'_spins": 0.98, "shells_with_the_same_sign_of_a": "7 of 7", "same_strongest_shell": true, "mean_change_in_the_largest_principal_value_percent": 33}, "PBEsol": {"overlap_of_the_atoms'_spins": 0.93, "shells_with_the_same_sign_of_a": "7 of 7", "same_strongest_shell": true, "mean_change_in_the_largest_principal_value_percent": 60}}, "host_crystal": {"space_group": "P2/m", "primitive_cell_Å": ["6.6346 0.0248 0.0275", "-1.6479 2.8543 0.0000", "1.6985 0.9806 8.6074"], "supercell_matrix": [[-2, -3, 1], [0, 3, -1], [-1, -3, -1]], "nearest_image_Å": 13.2}, "run_times": ["a rough start in PBEsol or PBEsol+U, an HSE06 relaxation, and the couplings in HSE06 and then in the three other methods, in VASP (168 atoms): 12,625 s on 32 vCPUs (AMD EPYC)."]}